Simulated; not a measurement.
{"formula": "InCr4Se8", "space_group": "F-43m", "property": "Bader charges", "method": {"name": "r²SCAN, with Bader's analysis of the density", "program": "our DFT code", "known_error": "In our tests on over 100 crystals, our DFT code's and VASP's mean charges of an element differed by 0.01 e in the median, and by about 0.3 e at most, in perchlorates, where our DFT code's match a calculation with all the electrons."}, "notes": ["Sites are numbered by element in the order of the structure's list, and are given only where an element's atoms differ by 0.05 e or more.", "A Bader charge is not an oxidation state: in a salt it's usually smaller, and in an alloy it also counts how the atoms share the space.", "Our own script averages the atoms' charges, and gives any maximum of the density on a bond between two like atoms of a non-metal or metalloid to those atoms.", "Electrons between the atoms, as in an electride, count as an atom's unless the density has a maximum there.", "The remaining notes are on the crystal's structure and ground state.", "Without a U, r²SCAN can turn an insulating sulfide or selenide with moments into a metal, as r²SCAN did GaV₄S₈ in our tests, though most such metals had no gap in HSE06 either.", "r²SCAN can give a metal moments that are too large, or that the real one lacks, and can choose the wrong order."], "values": {"mean_charges_e": {"In": 1.15, "Cr": 1.25, "Se": -0.77}, "charges_of_unlike_sites_e": {"Se1": -0.81, "Se2": -0.73}, "mean_basin_volumes_Å3": {"In": 20.9, "Cr": 10.8, "Se": 29.3}}, "structure": {"cell": {"a": 10.605}, "sites": [["In", "4a", 0, 0, 0], ["Cr", "16e", 0.3828, 0.3828, 0.3828], ["Se", "16e", 0.1397, 0.1397, 0.1397], ["Se", "16e", 0.6176, 0.6176, 0.6176]], "relaxed_in": "r²SCAN", "starting_structure": "a calculated one from the Alexandria database"}, "ground_state": {"method": "r²SCAN", "program": "our DFT code", "energy_above_hull_meV_per_atom": 0, "magnetic_order": "ferromagnetic"}, "notes_on_the_results": {"notes": ["The remaining notes are on the crystal's structure and ground state.", "The ground state's Fermi level lies about 0.1 eV below a gap of about 0.4 eV, with 1 hole between them for every 13 atoms."]}, "run_times": {"this_property": ["Our DFT code, r²SCAN single point with Bader charges (13 atoms, 8×8×8 k-mesh, spin-polarised): 32 s on 16 vCPUs (AMD EPYC)."]}}